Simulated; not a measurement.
{"formula": "Nd10S19", "space_group": "P4_2/n", "property": "elastic stiffness", "method": {"name": "r²SCAN, from the stresses under strains of about 1% with the atoms relaxed, at 0 K", "program": "our DFT code", "known_error": "In our tests of r²SCAN on semiconductors and insulators without moments, the bulk modulus was typically 6% from the measured one (167 crystals), and the shear modulus 4%, mostly too high (57)."}, "notes": ["The constants are the independent ones, in Voigt's notation, with x along a and y in the plane of a and b.", "The first three moduli are a polycrystal's, as Hill's means of Reuss's and Voigt's bounds, and they give the sound speeds and the Debye temperature. The hydrostatic bulk modulus is a single crystal's, in the limit of zero pressure. The minimum conductivity is Cahill's estimate of what vibrations alone would carry in the same solid fully disordered, at high temperature, and isn't the crystal's.", "An elastically stable crystal can still have unstable vibrations.", "With 4f held in the core, any softening from those electrons' order or their response to a strain is left out. In our tests on 19 such crystals of trivalent lanthanides, eight of them elements, the bulk modulus was typically 4% from the measured one.", "The remaining notes are on the crystal's structure and ground state.", "Nd is calculated as trivalent, with its 4f electrons held in the core, so their moment and levels are left out. Its PAW file is pslibrary's, regenerated with an added f projector that was set by agreement with VASP."], "structure": {"origin_choice": 2, "cell": {"a": 8.967, "c": 16.221}, "sites": [["Nd", "4e", 0.75, 0.25, 0.1142], ["Nd", "8g", 0.0408, 0.1517, 0.3774], ["Nd", "8g", 0.0557, 0.1455, 0.8973], ["S", "2a", 0.25, 0.25, 0.25], ["S", "4e", 0.75, 0.25, 0.4342], ["S", "8g", 0.0298, 0.6978, 0.2509], ["S", "8g", 0.049, 0.1517, 0.0737], ["S", "8g", 0.0532, 0.1482, 0.5619], ["S", "8g", 0.0779, 0.612, 0.7501]], "relaxed_in": "r²SCAN", "starting_structure": "a calculated one from the Materials Project"}, "values": {"bulk_modulus_GPa": 82.3, "shear_modulus_GPa": 44.9, "young_modulus_GPa": 114, "poisson_ratio": 0.27, "elastically_stable": true, "elastic_constants_GPa": {"C11": 147, "C12": 46.0, "C13": 50.0, "C33": 154, "C44": 38.4, "C66": 49.6, "C16": -6.9}, "density_g_per_cm3": 5.22, "hydrostatic_bulk_modulus_GPa": 82.2, "bulk_modulus_bounds_GPa": [82.2, 82.3], "shear_modulus_bounds_GPa": [44.4, 45.5], "universal_anisotropy_index": 0.13, "bulk_over_shear_modulus": 1.83, "young_moduli_along_x_y_z_GPa": [123, 123, 128], "linear_compressibilities_along_x_y_z_per_TPa": [4.2, 4.2, 3.76], "longitudinal_sound_speed_km_per_s": 5.22, "transverse_sound_speed_km_per_s": 2.93, "mean_sound_speed_km_per_s": 3.26, "debye_temperature_K": 344, "minimum_lattice_thermal_conductivity_W_per_m_K": 0.77}, "ground_state": {"method": "r²SCAN", "program": "our DFT code", "energy_above_hull_meV_per_atom": 0, "magnetic_order_without_4f_moments": "none"}, "notes_on_the_results": {"notes": ["The remaining notes are on the crystal's structure and ground state.", "At its size, the gap in r²SCAN is typically 20 to 40% too narrow, by our tests, and can be under half the real one."]}, "run_times": {"this_property": ["Our DFT code, r²SCAN relaxation in a fixed cell for the elastic constants, 5 runs (58 atoms, 75 k-points): from 53 s (3 steps) to 4.8 min (5 steps) on 16 vCPUs, summing to 16 min."]}}